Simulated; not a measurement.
{"formula": "K6MgO4", "space_group": "P6_3mc", "property": "second-order optical susceptibility", "method": {"name": "r²SCAN perturbation theory to third order, for the electrons at low frequency with the ions held", "program": "The DFT code, with our own scripts for the figures over directions", "known_error": "In our tests on 17 crystals with gaps over 1.5 eV in r²SCAN, a main entry was typically 15% from the one measured with infrared light and at worst 3 times it, in NaNO₂, and small entries were far rougher."}, "notes": ["The response has local fields but no excitons, and keeps r²SCAN's own gap, which is about 2.2 eV on its k-mesh, though a mesh can miss the band edges.", "d is half of χ⁽²⁾, in Voigt's notation with x along a and z along c. Symmetry, and Kleinman's at low frequency, gives the entries that aren't listed, and all change sign in the inverted crystal.", "A powder's d is Kurtz and Perry's root mean square over orientations, which ignores phase matching. The largest d is a size, without its sign.", "Miller's ratio is the powder's d over the cube of the mean linear susceptibility.", "The remaining notes are on the crystal's structure and ground state.", "The gap in r²SCAN is typically 20 to 30% too narrow, by our tests."], "structure": {"cell": {"a": 8.451, "c": 6.571}, "sites": [["K", "6c", 0.1444, 0.8556, 0], ["K", "6c", 0.4645, 0.5355, 0.322], ["Mg", "2b", "1/3", "2/3", 0.717], ["O", "2b", "1/3", "2/3", 0.0219], ["O", "6c", 0.2016, 0.7984, 0.6172]], "relaxed_in": "r²SCAN", "starting_structure": "a calculated one from the Materials Project"}, "values": {"powder_d_pm_per_V": 1.01, "largest_d_with_pump_and_harmonic_polarised_alike_pm_per_V": 2.29, "light_polarised_for_that_d": "along c", "d_pm_per_V": {"d33": -2.29, "d31": -0.11}, "refractive_indices_for_light_polarised": {"across c": 1.708, "along c": 1.72}, "miller_ratio_pm_per_V": 0.141}, "ground_state": {"method": "r²SCAN", "program": "dft", "energy_above_hull_meV_per_atom": 0, "magnetic_order": "none"}, "run_times": {"this_property": ["r²SCAN DFPT Raman tensors and χ⁽²⁾ with their ground state (22 atoms, 36 k-points, further k-points of its own for the field's response): 91 s on 16 vCPUs (AMD EPYC)."]}}